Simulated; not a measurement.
{"formula": "Y4Rh7P6", "space_group": "Im-3m", "property": "Bader charges", "method": {"name": "r²SCAN, with Bader's analysis of the density", "program": "our DFT code", "known_error": "In our tests on over 100 crystals, our DFT code's and VASP's mean charges of an element differed by 0.01 e in the median, and by about 0.3 e at most, in perchlorates, where our DFT code's match a calculation with all the electrons."}, "notes": ["Sites are numbered by element in the order of the structure's list, and are given only where an element's atoms differ by 0.05 e or more.", "A Bader charge is not an oxidation state: in a salt it's usually smaller, and in an alloy it also counts how the atoms share the space.", "Our own script averages the atoms' charges, and gives any maximum of the density on a bond between two like atoms of a non-metal or metalloid to those atoms.", "Electrons between the atoms, as in an electride, count as an atom's unless the density has a maximum there."], "values": {"mean_charges_e": {"Y": 1.79, "Rh": -0.44, "P": -0.67}, "charges_of_unlike_sites_e": {"Rh1": -0.16, "Rh2": -0.49}, "mean_basin_volumes_Å3": {"Y": 13.2, "Rh": 16.6, "P": 17.2}}, "structure": {"cell": {"a": 8.167}, "sites": [["Y", "8c", 0.25, 0.25, 0.25], ["Rh", "2a", 0, 0, 0], ["Rh", "12d", 0.25, 0, 0.5], ["P", "12e", 0.3263, 0, 0]], "relaxed_in": "r²SCAN", "starting_structure": "a calculated one from the Alexandria database"}, "ground_state": {"method": "r²SCAN", "program": "our DFT code", "energy_above_hull_meV_per_atom": 96, "magnetic_order": "none"}, "run_times": {"this_property": ["Our DFT code, r²SCAN single point with Bader charges (17 atoms, 7×7×7 k-mesh): 36 s on 4 vCPUs (Intel Xeon)."]}}